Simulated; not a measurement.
{"formula": "PbIr2O6", "space_group": "P-31m", "property": "plasma frequency and Fermi velocity", "method": {"name": "r²SCAN", "program": "The DFT code and BoltzTraP2 26.3.1", "known_error": "In our tests on 28 metals, its plasma frequencies missed the measured ones by 13% in the median and were mostly too high, most of all in the magnets Fe and FeSn, at 1.7 and 2.6 times the measured."}, "notes": ["BoltzTraP2 interpolated the bands from 586 irreducible k-points. The sums over the Fermi surface are at 300 K, without spin–orbit coupling. The plasma frequency is Drude's, unscreened. All electrons are taken to have one mean free path λ, which isn't calculated. Correlations that make electrons heavier are left out.", "These are the figures of the magnetic order that is given, and can change much with that order.", "The remaining notes are on the crystal's structure and ground state.", "Without a U, r²SCAN can turn an insulating oxide or halide with moments into a metal.", "r²SCAN can give a metal moments that are too large, or that the real one lacks, and can choose the wrong order."], "caution": "The crystal's structure or ground state is in some doubt; see the notes after the results.", "structure": {"cell": {"a": 5.293, "c": 5.017}, "sites": [["Pb", "1a", 0, 0, 0], ["Ir", "2d", "1/3", "2/3", 0.5], ["O", "6k", 0.3783, 0, 0.292]], "relaxed_in": "r²SCAN", "starting_structure": "a calculated one, made by putting other elements into a structure from the Materials Project or the Crystallography Open Database and relaxing it with the learned potential PET-OMat"}, "values": {"plasma_frequency_eV": 2.03, "rms_fermi_velocity_1e5_m_per_s": 2.49, "resistivity_times_mean_free_path_1e-16_ohm_m2": 33.1, "lowest_plasma_frequency_eV": 1.85, "highest_plasma_frequency_eV": 2.11, "resistivity_times_mean_free_path_along_best_axis_1e-16_ohm_m2": 29.7, "resistivity_times_mean_free_path_along_worst_axis_1e-16_ohm_m2": 42.8, "spin_polarisation_of_current_percent": 84}, "ground_state": {"method": "r²SCAN", "program": "dft", "energy_above_hull_meV_per_atom": 73, "magnetic_order": "ferromagnetic"}, "notes_on_the_results": {"notes": ["The plasma frequency is 2.11 eV in the ab plane and 1.85 along c, with a root mean square of 2.03.", "The resistivity times λ is 29.7 × 10⁻¹⁶ Ω m² in the ab plane and 42.8 along c, with a harmonic mean of 33.1.", "The mean plasma frequency is 1.95 eV for the majority spin and 0.56 eV for the minority spin, which add in squares. In these sums the two spins have 0.30 and 0.04 states per eV and atom, with root-mean-square velocities of 2.55 and 1.98 × 10⁵ m/s. With one relaxation time, the current's spin polarisation is 84%, in favour of the majority spin.", "The remaining notes are on the crystal's structure and ground state.", "The Ir ions lie on a symmetry axis and, by a rough count from the net moment, may have their d level partly filled, and no run started from a Jahn–Teller distortion that alternates from ion to ion. So r²SCAN could have missed a gap that needs such a distortion, or an order of the orbitals or charges.", "The moments vanish in a run with spin–orbit coupling, so the magnetic order that is given may exist only without it."]}, "run_times": {"this_property": ["r²SCAN single point with band energies, 5 runs (9 atoms, 10×10×10 k-mesh, spin-polarised): from 16 s (bands at 88 k-points) to 25 s (bands at 320 k-points) on 16 vCPUs (Intel Xeon), summing to 1.7 min.", "BoltzTraP2, band interpolation and Boltzmann transport, 3 runs (9 atoms): from 3 s (9 bands, 231 irreducible k-points) to 5 s (9 bands, 586 irreducible k-points) on 4 vCPUs (AMD EPYC), summing to 12 s.", "Together these used 29 vCPU-minutes."]}}